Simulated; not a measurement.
{"formula": "CaBiOsO6", "space_group": "P-31c", "property": "magnetic ordering temperature, exchange couplings and magnons", "method": {"name": "r²SCAN linear response, with a classical Monte Carlo", "program": "The DFT code and UppASD 6.0.2"}, "notes": ["These values belong to the calculated collinear order, which may well not be the real one, and another order would have others.", "The spins are turned slightly, with all the electrons free to relax, and the energy is mapped on E = −Σ J e·e over pairs of unit vectors, so a positive J favours parallel spins.", "The Curie–Weiss temperature is much rougher than an ordering temperature, and can have the wrong sign where couplings compete.", "A coupling's neighbours are the number of such pairs that an atom of its first site has, on average.", "The values leave out spin–orbit coupling.", "The remaining notes are on the crystal's structure and ground state.", "Without a U, r²SCAN can turn an insulating oxide or halide with moments into a metal.", "The magnetic orders were compared without spin–orbit coupling, which is strong on Os, and can change which is lowest.", "r²SCAN can give a metal moments that are too large, or that the real one lacks, and can choose the wrong order."], "caution": "Some of these results are doubtful; see the notes after them.", "structure": {"cell": {"a": 5.552, "c": 9.376}, "sites": [["Ca", "2b", 0, 0, 0], ["Bi", "2c", "1/3", "2/3", 0.25], ["Os", "2d", "2/3", "1/3", 0.25], ["O", "12i", 0.0493, 0.3828, 0.637]], "relaxed_in": "r²SCAN", "starting_structure": "a calculated one from the Alexandria database"}, "values": {"curie_temperature_K": 291, "mean_field_temperature_K": 400, "curie_weiss_temperature_K": 400, "model_keeps_the_order": true, "magnon_bandwidth_meV": 308, "spin_wave_stiffness_meV_Å2": 893, "exchange_stiffness_pJ_per_m": 2.9, "mean_spins_with_what_they_induce_μB": {"Os": 1.0}, "chief_couplings": [{"pair": "Os–Os", "distance_Å": 5.55, "neighbours": 6, "J_meV": 14.6}, {"pair": "Os–Os", "distance_Å": 5.68, "neighbours": 6, "J_meV": 1.6}, {"pair": "Os–Os", "distance_Å": 7.94, "neighbours": 6, "J_meV": 0.5}, {"pair": "Os–Os", "distance_Å": 9.69, "neighbours": 6, "J_meV": -0.34}, {"pair": "Os–Os", "distance_Å": 9.69, "neighbours": 6, "J_meV": 0.18}, {"pair": "Os–Os", "distance_Å": 11.1, "neighbours": 6, "J_meV": 1.3}]}, "ground_state": {"method": "r²SCAN", "program": "dft", "energy_above_hull_meV_per_atom": 15, "magnetic_order": "ferromagnetic"}, "notes_on_the_results": {"notes": ["An oxide or a halide without a gap is often a false metal, whose couplings can be far from the real crystal's.", "In this calculation it is a metal.", "All of one atom's couplings add up to: Os +103 meV. The model fades them out between 12 and 24 Å, and each sum is of the faded ones, though the chief couplings are given whole.", "In the model this order is stable against every small turn, so no spiral, canting or other order lies lower.", "Moments this small change their size as they turn, which the model leaves out, so the temperatures may be wrong by a factor of two or more.", "The magnons are from linear spin-wave theory without anisotropy. Their stiffness is the geometric mean of three principal values that run from 250 to 1700 meV Å². The higher magnons would be broadened by the electrons' spin flips. The model holds these small moments at a fixed size, so its magnons may be far off.", "The response is on a k-mesh of 375 points, with a smearing of 0.1 eV.", "A metal's distant couplings converge slowly. In our test on 142 metals of up to 16 atoms, by the force theorem, a k-mesh 1.5 times as fine, with the couplings faded out by 36 Å, changed the mean-field temperature by a median 1%. It changed those stiffnesses and magnon speeds that we would give as values by a median 3%, and one in ten by over 14%, and it reversed the order's stability against small turns in 9 of the metals."]}, "run_times": {"this_property": ["r²SCAN single point (18 atoms, 60 k-points, spin-polarised, light settings): 4 s on 16 vCPUs (AMD EPYC).", "r²SCAN single point with exchange couplings (18 atoms, 375 k-points, spin-polarised): 5.3 min on 16 vCPUs (Intel Xeon).", "UppASD, classical Heisenberg Monte Carlo temperature scan with the model's ground state and spin waves (2 spins and 460 couplings per cell, supercells of some thousands of spins): 3.2 min on 2 vCPUs (AMD EPYC).", "Together these used 92 vCPU-minutes."]}}